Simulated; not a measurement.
{"formula": "Mg2Pd3Cu", "space_group": "P4/mmm", "property": "plasma frequency and Fermi velocity", "method": {"name": "r²SCAN", "program": "The DFT code and BoltzTraP2 26.3.1", "known_error": "In our tests on 28 metals, its plasma frequencies missed the measured ones by 13% in the median and were mostly too high, most of all in the magnets Fe and FeSn, at 1.7 and 2.6 times the measured."}, "notes": ["BoltzTraP2 interpolated the bands from 1320 irreducible k-points. The sums over the Fermi surface are at 300 K, without spin–orbit coupling. The plasma frequency is Drude's, unscreened. All electrons are taken to have one mean free path λ, which isn't calculated. Correlations that make electrons heavier are left out."], "structure": {"cell": {"a": 3.125, "c": 9.064}, "sites": [["Mg", "2g", 0, 0, 0.1768], ["Pd", "1c", 0.5, 0.5, 0], ["Pd", "2h", 0.5, 0.5, 0.3448], ["Cu", "1b", 0, 0, 0.5]], "relaxed_in": "r²SCAN", "starting_structure": "a calculated one from the Alexandria database"}, "values": {"plasma_frequency_eV": 5.27, "rms_fermi_velocity_1e5_m_per_s": 7.32, "resistivity_times_mean_free_path_1e-16_ohm_m2": 14.4, "lowest_plasma_frequency_eV": 4.61, "highest_plasma_frequency_eV": 5.57, "resistivity_times_mean_free_path_along_best_axis_1e-16_ohm_m2": 12.4, "resistivity_times_mean_free_path_along_worst_axis_1e-16_ohm_m2": 21.2}, "ground_state": {"method": "r²SCAN", "program": "dft", "energy_above_hull_meV_per_atom": 13, "magnetic_order": "none"}, "notes_on_the_results": {"notes": ["The plasma frequency is 5.57 eV in the ab plane and 4.61 along c, with a root mean square of 5.27. On their own k-mesh, these sums have 0.29 states per eV and atom at the Fermi level.", "The resistivity times λ is 12.4 × 10⁻¹⁶ Ω m² in the ab plane and 21.2 along c, with a harmonic mean of 14.4.", "The remaining notes are on the crystal's structure and ground state.", "The crystal lies 13 meV per atom above another structure of this formula, one from Alexandria in space group P-3m1."]}, "run_times": {"this_property": ["r²SCAN single point with band energies, 5 runs (6 atoms, 486 k-points): from 13 s (bands at 98 k-points) to 47 s (bands at 320 k-points) on 4 vCPUs, summing to 1.9 min.", "r²SCAN single point with band energies, 2 runs (6 atoms, 486 k-points): 6 s (bands at 528 k-points) and 18 s (bands at 1,320 k-points) on 16 vCPUs.", "BoltzTraP2, band interpolation and Boltzmann transport, 4 runs (6 atoms, 6 bands): from 13 s (98 irreducible k-points) to 25 s (1,320 irreducible k-points) on 4 vCPUs (AMD EPYC), summing to 70 s.", "Together these used 18 vCPU-minutes."]}}